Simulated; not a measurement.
{"material": "amorphous SiO₂/largely crystalline HfO₂ with an oxide layer of 75% Bi and 25% La", "family": "dipole layers between amorphous silica and largely crystalline hafnia", "design": {"dopant": "La", "codopant": "Bi", "share": 75}, "added_cations_1e14_per_cm2": {"Bi": 5.44, "La": 1.81}, "method": "Learned potentials made this structure. NEP89 quenched the two films, and PET-MAD relaxed them, and then, with every mass set to 25 u, melted the middle of the stack at 5000 K, held it at 3200 K for 4.5 ps, cooled it to 1400 K in 9 ps and then to 100 K, and relaxed it. r²SCAN at 500 eV (PAW, Γ point, dipole correction) then relaxed it for up to 12 steps, towards 0.12 eV/Å. Atoms tagged 0 stayed where the potentials put them, and those tagged 2 moved as one body. The undoped stacks' and crystalline oxides' values were calculated beforehand in the DFT code, with the same PAW files. A threshold shift is the vacuum step of a blank, which is the same stack with a layer of HfO₂, less this stack's.", "check_against_measurements": "This method missed its check: for six elements, differences between mean shifts were 0.32 V off, where 0.25 was allowed and predicting no change gives 0.44. That supports a large change's direction, and not its size. The other quantities are unchecked. No measured shift was compared for Bi.", "limits": "There is no silicon channel, gate metal or fixed charge, and the layer was put at the interface by hand. The potentials have no explicit long-range electrostatics. PET-MAD's energies favour large dipoles more than r²SCAN's do, so it probably exaggerates differences between layers. The slab's free faces can set its gap. The melt's height is fixed by an assumed volume for each oxide, which the added thickness mostly repeats.", "note": "This is one small glass. Its step scatters from glass to glass by 0.6 to 1.2 V, depending on the layer, so only the mean of many is a prediction. A state's shares are as the DFT code divides it among the atoms, and another division would give other shares.", "zero_of_the_shifts": "The blank only adds HfO₂ to HfO₂, which should shift nothing, yet its vacuum step lies 0.26 ± 0.05 V from that of the stack with no layer, for an unknown cause. So the zero of these shifts is unsure by about that much, and those from the blank were mostly more negative than the measured ones.", "threshold_shift_of_all_cells_V": {"mean": -0.705, "standard_error": 0.06, "cells": 126, "mean_from_the_stack_with_no_layer": -0.448}, "r2SCAN": {"vacuum_step_hafnia_less_silica_eV": -0.797, "slab_gap_eV": 3.2, "highest_filled_state_shares": {"O": 0.94, "Si": 0.0, "Hf": 0.05, "Bi": 0.01, "La": 0.0}, "lowest_empty_state_shares": {"O": 0.42, "Si": 0.02, "Hf": 0.01, "Bi": 0.55, "La": 0.0}, "threshold_shift_V": -0.169, "largest_force_left_eV_per_angstrom": 0.074, "dopants": {"Bi": {"effective_coordination_number": 3.25, "oxygen_bond_angstrom": 2.163, "share_of_its_oxygens_on_Si": 0.58, "share_of_its_oxygens_on_Hf": 0.37}, "La": {"effective_coordination_number": 6.39, "oxygen_bond_angstrom": 2.479, "share_of_its_oxygens_on_Si": 0.08, "share_of_its_oxygens_on_Hf": 0.75}}, "Si_O_Si_bridges": 42, "oxygens_on_one_Si": 12, "O_O_bonds": 0}, "HSE06_on_that_structure": {"vacuum_step_hafnia_less_silica_eV": -0.849, "slab_gap_eV": 4.136}, "structure_from_the_learned_potentials": {"cell_angstrom": [10.5, 10.5, 30.0], "elements": "O Si Si Si O O O Si O O O O O O O Si O O Si Si O O Si O O Si O O Si O Si O Si O Si O O O Si O O O O O Si Si O O O Si O O O O Si O O Si O O O O O Si O Si O Si Si Si O O O O Hf O O O Hf Hf O Hf O Hf Hf O O Hf O O O O Hf O O O O Hf Hf O O O Hf O O Hf O O O O Hf O Hf Hf O O Hf Hf Hf O O O O O O O O O Hf O O Hf Hf Hf Hf O O O O Hf O O O O Bi O O Bi O O O Bi O O Bi Bi O O La O O O Bi La", "tags": "00010101100101010011101101110001011110000001000010010101011110101100010112121211111222221212111212222222112122211212121121221211112122121122211111111111111111111111", "positions_angstrom": [[7.743, 0.365, 5.741], [9.655, 6.299, 8.36], [7.18, 1.645, 6.616], [8.98, 6.003, 11.295], [1.966, 5.513, 5.943], [2.687, 3.894, 9.892], [10.245, 7.582, 7.575], [1.618, 9.384, 10.407], [0.238, 10.295, 10.59], [6.762, 8.245, 5.546], [7.498, 1.3, 8.194], [8.967, 1.85, 12.533], [8.402, 5.485, 7.709], [5.152, 0.167, 12.118], [0.429, 5.288, 8.281], [7.958, 0.995, 13.523], [3.124, 0.401, 6.967], [3.268, 7.054, 7.705], [0.67, 7.728, 12.644], [2.418, 3.147, 11.289], [7.394, 6.224, 11.205], [9.973, 4.476, 5.989], [5.817, 6.594, 11.246], [2.392, 4.084, 12.56], [5.882, 6.712, 7.534], [8.593, 2.905, 11.309], [5.817, 8.165, 11.733], [7.099, 10.022, 10.302], [1.796, 0.036, 7.837], [5.55, 1.588, 6.416], [4.544, 6.226, 8.292], [1.229, 8.004, 11.113], [3.195, 3.532, 8.384], [9.465, 6.637, 9.898], [0.324, 2.159, 16.823], [8.688, 0.539, 14.875], [6.984, 3.06, 11.248], [1.057, 1.199, 8.732], [6.973, 10.341, 8.743], [4.412, 6.795, 5.407], [4.245, 4.676, 7.909], [9.366, 8.758, 5.555], [4.045, 2.17, 8.492], [8.166, 7.295, 17.322], [7.913, 9.271, 6.135], [8.308, 4.665, 6.312], [7.144, 5.593, 5.508], [2.264, 9.379, 8.883], [3.697, 2.113, 11.544], [2.872, 6.86, 6.127], [5.365, 10.351, 8.385], [4.934, 6.464, 9.867], [7.734, 9.245, 7.784], [2.769, 10.114, 11.26], [6.051, 6.814, 5.922], [9.337, 2.147, 10.048], [7.751, 3.126, 6.286], [6.366, 9.68, 11.718], [2.935, 0.651, 13.664], [1.116, 2.185, 11.214], [1.836, 6.92, 13.391], [1.903, 3.441, 7.372], [9.797, 6.802, 12.461], [0.908, 4.65, 6.849], [9.26, 4.394, 11.489], [3.607, 0.58, 12.208], [0.64, 10.018, 6.866], [0.274, 8.526, 6.375], [4.538, 0.976, 7.534], [0.244, 1.352, 10.109], [1.712, 7.989, 5.737], [0.33, 9.092, 13.484], [3.562, 4.236, 20.714], [2.236, 5.803, 22.772], [10.144, 2.197, 20.406], [10.209, 2.308, 22.565], [5.845, 0.747, 16.242], [2.237, 9.304, 22.775], [4.463, 2.448, 20.536], [10.198, 5.88, 20.456], [0.65, 9.473, 18.722], [7.492, 7.355, 19.312], [8.165, 0.768, 17.559], [3.702, 9.302, 24.172], [6.367, 0.559, 23.07], [7.482, 2.311, 22.773], [4.954, 5.809, 22.588], [6.367, 7.557, 23.071], [0.436, 5.859, 18.59], [4.997, 0.556, 24.545], [0.589, 0.686, 16.069], [7.813, 4.059, 24.589], [7.398, 0.62, 19.432], [5.973, 5.886, 18.878], [3.146, 0.763, 17.146], [7.479, 9.309, 22.775], [2.964, 2.442, 19.058], [3.702, 2.302, 24.172], [8.959, 2.308, 24.153], [10.251, 7.558, 24.52], [7.811, 0.56, 24.588], [10.208, 5.807, 22.565], [3.701, 5.803, 24.17], [4.954, 9.308, 22.589], [0.889, 7.545, 20.849], [2.164, 0.525, 19.087], [2.554, 7.552, 24.588], [0.396, 7.497, 16.422], [2.554, 4.053, 24.588], [4.998, 7.554, 24.545], [1.122, 0.553, 23.053], [3.378, 9.422, 18.775], [10.027, 9.244, 20.437], [1.122, 4.052, 23.05], [3.565, 0.554, 20.635], [2.554, 0.552, 24.593], [7.003, 3.991, 19.01], [8.959, 5.806, 24.153], [4.672, 9.949, 17.135], [5.908, 9.552, 18.755], [10.253, 4.054, 24.521], [8.942, 0.508, 20.743], [10.25, 0.557, 24.521], [4.998, 4.056, 24.546], [6.144, 7.646, 20.891], [4.955, 2.309, 22.589], [5.804, 2.213, 19.031], [6.107, 0.425, 20.998], [4.686, 9.292, 20.448], [3.634, 7.469, 20.326], [2.237, 2.301, 22.774], [4.674, 5.803, 20.512], [1.122, 7.554, 23.05], [8.958, 9.307, 24.153], [7.481, 1.99, 16.166], [7.481, 5.808, 22.773], [8.909, 7.489, 20.726], [0.445, 4.009, 20.882], [7.812, 7.557, 24.587], [6.367, 4.058, 23.071], [10.207, 9.307, 22.565], [6.844, 3.712, 17.006], [0.938, 0.587, 20.841], [8.378, 2.633, 19.578], [1.848, 5.083, 14.336], [6.922, 2.154, 14.065], [7.467, 10.115, 12.821], [5.003, 6.108, 16.422], [1.565, 3.156, 16.411], [6.119, 4.074, 20.904], [3.535, 5.48, 17.759], [3.572, 2.941, 17.101], [3.815, 5.004, 14.955], [8.453, 5.43, 19.387], [5.476, 3.486, 12.709], [9.685, 5.857, 16.868], [8.431, 9.235, 19.084], [4.201, 8.107, 16.493], [9.458, 9.402, 16.807], [9.457, 2.843, 16.336], [0.425, 1.816, 18.452], [5.224, 5.548, 12.319], [0.755, 0.621, 13.884], [2.174, 7.428, 18.285]]}, "structure_after_r2SCAN": {"cell_angstrom": [10.5, 10.5, 30.0], "elements": "O Si Si Si O O O Si O O O O O O O Si O O Si Si O O Si O O Si O O Si O Si O Si O Si O O O Si O O O O O Si Si O O O Si O O O O Si O O Si O O O O O Si O Si O Si Si Si O O O O Hf O O O Hf Hf O Hf O Hf Hf O O Hf O O O O Hf O O O O Hf Hf O O O Hf O O Hf O O O O Hf O Hf Hf O O Hf Hf Hf O O O O O O O O O Hf O O Hf Hf Hf Hf O O O O Hf O O O O Bi O O Bi O O O Bi O O Bi Bi O O La O O O Bi La", "tags": "00010101100101010011101101110001011110000001000010010101011110101100010112121211111222221212111212222222112122211212121121221211112122121122211111111111111111111111", "positions_angstrom": [[7.743, 0.365, 5.741], [9.655, 6.299, 8.36], [7.18, 1.645, 6.616], [9.023, 5.956, 11.294], [1.966, 5.513, 5.943], [2.693, 3.865, 9.896], [10.245, 7.582, 7.575], [1.661, 9.36, 10.426], [0.267, 10.245, 10.602], [6.762, 8.245, 5.546], [7.498, 1.3, 8.194], [8.985, 1.842, 12.524], [8.402, 5.485, 7.709], [5.196, 0.147, 12.09], [0.429, 5.288, 8.281], [8.038, 0.896, 13.473], [3.124, 0.401, 6.967], [3.268, 7.054, 7.705], [0.832, 7.549, 12.64], [2.425, 3.112, 11.295], [7.436, 6.22, 11.317], [9.973, 4.476, 5.989], [5.843, 6.554, 11.238], [2.334, 4.054, 12.553], [5.882, 6.712, 7.534], [8.596, 2.864, 11.284], [5.807, 8.125, 11.726], [7.106, 9.976, 10.28], [1.796, 0.036, 7.837], [5.55, 1.588, 6.416], [4.544, 6.226, 8.292], [1.344, 7.953, 11.121], [3.195, 3.532, 8.384], [9.437, 6.639, 9.89], [0.585, 1.495, 16.962], [8.94, 0.36, 14.707], [7.002, 3.032, 11.263], [1.057, 1.199, 8.732], [6.973, 10.341, 8.743], [4.412, 6.795, 5.407], [4.245, 4.676, 7.909], [9.366, 8.758, 5.555], [4.045, 2.17, 8.492], [8.597, 6.542, 17.35], [7.913, 9.271, 6.135], [8.308, 4.665, 6.312], [7.144, 5.593, 5.508], [2.264, 9.379, 8.883], [3.722, 2.111, 11.591], [2.872, 6.86, 6.127], [5.365, 10.351, 8.385], [4.978, 6.466, 9.844], [7.734, 9.245, 7.784], [2.795, 10.126, 11.265], [6.051, 6.814, 5.922], [9.341, 2.076, 10.04], [7.751, 3.126, 6.286], [6.383, 9.632, 11.7], [3.023, 0.595, 13.702], [1.142, 2.135, 11.21], [2.029, 6.731, 13.331], [1.903, 3.441, 7.372], [9.938, 6.67, 12.44], [0.908, 4.65, 6.849], [9.289, 4.346, 11.412], [3.653, 0.562, 12.237], [0.64, 10.018, 6.866], [0.274, 8.526, 6.375], [4.538, 0.976, 7.534], [0.258, 1.308, 10.124], [1.712, 7.989, 5.737], [0.486, 8.838, 13.58], [3.988, 3.446, 20.676], [2.641, 4.998, 22.803], [10.529, 1.404, 20.466], [10.614, 1.503, 22.597], [6.131, 0.041, 16.289], [2.642, 8.499, 22.806], [4.89, 1.652, 20.541], [10.599, 5.091, 20.488], [1.055, 8.673, 18.738], [7.895, 6.597, 19.331], [8.488, -0.048, 17.506], [4.107, 8.497, 24.204], [6.772, -0.246, 23.102], [7.887, 1.506, 22.804], [5.359, 5.004, 22.62], [6.772, 6.752, 23.102], [0.846, 5.088, 18.624], [5.402, -0.249, 24.576], [0.758, 0.088, 16.079], [8.218, 3.254, 24.62], [7.812, -0.158, 19.432], [6.355, 5.12, 18.902], [3.42, -0.084, 17.123], [7.884, 8.504, 22.807], [3.431, 1.626, 19.012], [4.107, 1.497, 24.204], [9.364, 1.503, 24.184], [10.656, 6.753, 24.551], [8.216, -0.245, 24.619], [10.613, 5.002, 22.597], [4.106, 4.998, 24.202], [5.359, 8.503, 22.62], [1.291, 6.746, 20.874], [2.566, -0.26, 19.129], [2.959, 6.747, 24.62], [0.844, 6.687, 16.408], [2.959, 3.248, 24.62], [5.403, 6.749, 24.577], [1.527, -0.252, 23.085], [3.783, 8.645, 18.818], [10.434, 8.455, 20.476], [1.527, 3.248, 23.082], [3.976, -0.224, 20.668], [2.959, -0.253, 24.625], [7.411, 3.221, 19.044], [9.364, 5.002, 24.184], [5.032, 9.172, 17.173], [6.315, 8.745, 18.77], [10.658, 3.249, 24.552], [9.342, -0.282, 20.769], [10.655, -0.248, 24.552], [5.403, 3.251, 24.578], [6.559, 6.859, 20.928], [5.36, 1.504, 22.621], [6.254, 1.402, 19.069], [6.529, -0.396, 21.013], [5.106, 8.504, 20.478], [4.059, 6.66, 20.319], [2.642, 1.496, 22.806], [5.111, 5.016, 20.569], [1.527, 6.749, 23.082], [9.363, 8.502, 24.184], [7.727, 1.308, 16.227], [7.886, 5.003, 22.805], [9.304, 6.7, 20.749], [0.841, 3.219, 20.914], [8.217, 6.752, 24.619], [6.772, 3.253, 23.103], [10.612, 8.502, 22.597], [7.084, 3.025, 17.07], [1.341, -0.222, 20.876], [8.794, 1.854, 19.595], [2.241, 4.99, 14.418], [6.979, 1.876, 14.22], [7.531, 10.026, 12.761], [5.471, 5.344, 16.419], [1.81, 2.478, 16.495], [6.538, 3.283, 20.93], [3.88, 4.681, 17.545], [3.837, 2.097, 16.998], [4.306, 4.609, 14.699], [8.863, 4.659, 19.381], [5.487, 3.454, 12.783], [10.081, 5.051, 16.925], [8.855, 8.46, 19.117], [4.635, 7.342, 16.509], [9.935, 8.622, 16.894], [9.697, 2.24, 16.657], [0.814, 1.021, 18.535], [5.191, 5.46, 12.218], [0.792, 0.375, 13.946], [2.612, 6.612, 18.31]]}, "run_times": ["melt and quench of 2 cells with the learned potential PET-MAD, 64 runs (164 atoms): 2,636 to 8,797 s each on 4 vCPUs (AMD EPYC, Intel Xeon).", "r²SCAN relaxation, 127 runs (164 atoms): 116 to 1,249 s each on 16 vCPUs (AMD EPYC, Intel Xeon).", "HSE06 single point, 4 runs (164 atoms): 659 to 1,110 s each on 16 vCPUs (Intel Xeon)."]}